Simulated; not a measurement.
{"formula": "RbAgI4", "space_group": "C2/m", "property": "refractive index and optical absorption", "method": {"name": "r²SCAN+rVV10 by independent particles, moved to HSE06's gap, without excitons, local fields, phonons or spin–orbit coupling", "program": "dft", "known_error": "In our tests on 54 crystals with direct gaps over 1.2 eV, it missed the refractive index measured below the gap by 3% on average, while Abbe numbers were about a quarter too high, and absorption near the edge was often only half the measured."}, "notes": ["Local fields, which are strong in a molecule or a molecular ion, would lower the index most along its bonds, and can halve the birefringence. If p, d or f levels of I form a band edge, spin–orbit coupling mixes them, which can shrink the spread between polarisations.", "The onsets share the error of HSE06's gap. In our tests on 80 compounds of Cu or Ag, HSE06 missed the measured gap by 0.35 eV on average, and was usually too narrow.", "Coordinates of k are in the reciprocal axes of the conventional cell.", "The remaining notes are on the crystal's structure and ground state.", "The gap of a halide in r²SCAN+rVV10 is typically 25 to 35% too narrow, by our tests.", "With spin–orbit coupling a gap in r²SCAN+rVV10 is usually too narrow, so it needn't be nearer the real one than the gap without."], "caution": "Some of these results are doubtful; see the notes after them.", "structure": {"cell": {"a": 9.767, "b": 6.361, "c": 8.28, "beta": 82.15}, "sites": [["Rb", "2a", 0, 0, 0], ["Ag", "2d", 0, 0.5, 0.5], ["I", "4i", 0.1231, 0, 0.5698], ["I", "4i", 0.3764, 0, 0.8135]], "relaxed_in": "r²SCAN+rVV10", "starting_structure": "a calculated one from the Alexandria database"}, "values": {"refractive_index_at_long_wavelengths": 2.31, "electronic_permittivity": 5.65, "refractive_index_at_589_nm": 3.22, "refractive_index_at_589_nm_by_polarisation": {"along b": 1.95, "at 41° from c": 2.02, "at 33° from a": 5.69}, "birefringence_at_long_wavelengths": 1.237, "birefringence_at_589_nm": 3.744, "abbe_number": null, "onset_of_direct_absorption_at_1_per_μm_eV": 2.06, "onset_above_band_gap_eV": 0.1, "onset_of_direct_absorption_at_10_per_μm_eV": 2.16, "direct_absorption_at_589_nm_per_μm": 4.8, "efficiency_of_an_ideal_solar_cell_0.5_μm_thick_by_direct_absorption_percent": 20.1}, "ground_state": {"method": "r²SCAN+rVV10", "program": "dft", "energy_above_hull_meV_per_atom": 76, "magnetic_order": "none"}, "notes_on_the_results": {"notes": ["Every transition is moved up by 0.50 eV, which makes the least direct gap 2.06 eV, as in HSE06. The band gap in HSE06 is 1.96 eV, and without phonons nothing is absorbed between the two.", "The transition across r²SCAN+rVV10's least direct gap, at the zone-boundary point k = (1, 0, 0.5), is allowed: its Kane energy 2|p|²/m is 2.40 eV, as a mean over polarisations.", "Some polarisation reaches 1 per μm at 2.06 eV, and at 2.71 eV all of them do, a spread of 0.65 eV. The first polarisation lies at 35° from a and the last along b, 90° apart.", "Up to 9 eV, the mean ε₂, smoothed by 0.1 eV, has peaks of 9.4 at 2.4 eV, 2.1 at 5.0 eV and 5.9 at 6.7 eV.", "Light of 589 nm lies above the direct gap, so the index there is the real part of a complex one, which we haven't tested and which can change fast with the wavelength. The mean index doesn't rise from 656 nm to 486, where it is 2.75 and 2.63, so it has no Abbe number.", "The mean indices, the absorption, its onsets and the efficiency are from n and k averaged over the three principal polarisations, whose permittivities are the eigenvalues of the complex tensor. The electronic permittivity is the mean of those eigenvalues in the static limit, and so needn't be the mean index squared. At 589 nm the three polarisations have indices of 1.95, 2.02 and 5.69, and coefficients 4πk/λ of 0.05, 0.03 and 14 per μm. The onsets that are given for single polarisations are for linear ones, which needn't be these. Where the polarisations differ much, a real film or powder can be far from their mean, depending on its grains' size and orientation.", "Sunlight (AM1.5G) offers 15.4 mA/cm² above the band gap of 1.96 eV, of which a film 500 nm thick on a mirror, with no reflection at its front, absorbs 13.2 by direct transitions. With only the radiative loss of a perfect absorber with that gap, a film's efficiency would be 20.1%.", "Spin–orbit coupling, which is left out, narrows the least direct gap by 0.14 eV, and may move the onsets by as much."]}, "run_times": {"this_property": ["HSE06 single point with band energies (6 atoms, 75 k-points, bands at 8 k-points): 20 s on 16 vCPUs (Intel Xeon).", "r²SCAN+rVV10 single point with independent-particle optics (6 atoms, 72 k-points, 36-point k-mesh for the optics, 91 bands, k·p interpolation between the k-points): 70 s on 4 vCPUs (Intel Xeon).", "r²SCAN+rVV10 single point with independent-particle optics (6 atoms, 72 k-points, 1 k-point for the optics, 15 empty bands): 29 s on 4 vCPUs (Intel Xeon).", "Together these used 12 vCPU-minutes."]}}